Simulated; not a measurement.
{"formula": "Pb2(CO3)(S2O3)", "space_group": "Pnma", "property": "effective masses", "method": {"name": "r²SCAN without spin–orbit coupling or phonons, as the bare bands' conductivity masses, averaged over each edge's carriers at 300 K", "program": "The DFT code and BoltzTraP2 26.3.1", "known_error": "Without spin–orbit coupling, masses in compounds of Tl, Pb, Bi, Po or At can be far off, and in our tests on two lead chalcogenides were about four times the measured ones or more."}, "notes": ["A carrier's mass is the harmonic mean over directions.", "The distance to the next band is the least at one k-point, among the states within 0.1 eV of the edge.", "Spin–orbit coupling on its heavy atoms can change the masses markedly.", "Coordinates of k are in the reciprocal axes of the conventional cell.", "The remaining notes are on the crystal's structure and ground state.", "The gap in r²SCAN is typically 20 to 30% too narrow, by our tests.", "With spin–orbit coupling a gap in r²SCAN is usually too narrow, so it needn't be nearer the real one than the gap without."], "caution": "The crystal's structure or ground state is in some doubt; see the notes after the results.", "structure": {"cell": {"a": 16.372, "b": 8.775, "c": 4.606}, "sites": [["Pb", "8d", 0.1361, 0.0133, 0.0874], ["C", "4c", 0.2121, 0.25, 0.6208], ["S", "4c", 0.0032, 0.25, 0.5751], ["S", "4c", 0.3862, 0.25, 0.0735], ["O", "4c", 0.0612, 0.25, 0.3283], ["O", "4c", 0.1861, 0.25, 0.8863], ["O", "8d", 0.014, 0.1105, 0.7494], ["O", "8d", 0.2248, 0.1213, 0.4962]], "relaxed_in": "r²SCAN", "starting_structure": "a measured one from the Crystallography Open Database"}, "values": {"electron_mass_mₑ": 0.82, "electron_masses_by_direction_mₑ": {"along b": 0.43, "along c": 0.79, "along a": 15}, "electron_density_of_states_mass_mₑ": 1.6, "effective_density_of_conduction_states_at_300_K_per_cm3": 5.3e+19, "conduction_bottom_at": "zone-boundary point k = (0, 0, 0.5)", "distance_to_the_next_conduction_band_eV": 0.0, "hole_mass_mₑ": 0.78, "hole_masses_by_direction_mₑ": {"along b": 0.46, "along c": 0.87, "along a": 1.8}, "hole_density_of_states_mass_mₑ": 0.85, "effective_density_of_valence_states_at_300_K_per_cm3": 2e+19, "valence_top_at": "Γ", "distance_to_the_next_valence_band_eV": 0.0}, "ground_state": {"method": "r²SCAN", "program": "dft", "energy_above_hull_meV_per_atom": 33, "magnetic_order": "none"}, "notes_on_the_results": {"notes": ["Two bands meet at the conduction bottom, to within 5 meV.", "The remaining notes are on the crystal's structure and ground state.", "The ground state's band edges weren't searched for again with spin–orbit coupling, so its gap with that may be too wide."]}, "run_times": {"this_property": ["r²SCAN single point with band energies, 6 runs (44 atoms, 16 k-points): from 19 s (bands at 24 k-points) to 84 s (bands at 320 k-points) on 16 vCPUs (AMD EPYC), summing to 5.8 min.", "r²SCAN single point with band energies (44 atoms, 16 k-points, bands at 1 k-point): 27 s on 4 vCPUs (AMD EPYC).", "BoltzTraP2, band interpolation and Boltzmann transport (44 atoms, 8 bands, 439 irreducible k-points): 7 s on 4 vCPUs (AMD EPYC).", "Together these used 95 vCPU-minutes."]}}